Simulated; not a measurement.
{"formula": "RbScP2S6", "space_group": "Fdd2", "property": "electric field gradients and quadrupole couplings", "method": {"name": "r²SCAN+rVV10", "program": "dft", "known_error": "In our tests on 74 crystals, 83 quadrupole couplings of various elements lay typically 10% from the measured ones, and within 25% four times in five, though small ones can be far off."}, "notes": ["The gradients are for atoms at rest. Vzz is the tensor's principal value of largest size. A coupling is the size of eQVzz/h, for the isotope's tabulated quadrupole moment Q (Stone, IAEA, INDC(NDS)-0833, 2021). A site's number counts its element's sites in the structure's order.", "The remaining notes are on the crystal's structure and ground state.", "The gap in r²SCAN+rVV10 is typically 20 to 30% too narrow, by our tests."], "caution": "Some of these results are doubtful; see the notes after them.", "structure": {"cell": {"a": 9.714, "b": 10.701, "c": 22.138}, "sites": [["Rb", "8a", 0, 0, 0], ["Sc", "8a", 0, 0, 0.3544], ["P", "16b", 0.0953, 0.4368, 0.6905], ["S", "16b", 0.0256, 0.2412, 0.3737], ["S", "16b", 0.0379, 0.2578, 0.6746], ["S", "16b", 0.068, 0.2085, 0.5234]], "relaxed_in": "r²SCAN+rVV10", "starting_structure": "a guess, made by putting other elements into another crystal's structure, and relaxing or resizing it with learned potentials"}, "values": {"sites": {"Rb": {"Vzz_1e21_V_per_m2": -2.76, "asymmetry": 0.39, "isotope": "87Rb", "quadrupole_coupling_size_MHz": 8.92, "highest_NQR_line_MHz": 4.57}, "Sc": {"Vzz_1e21_V_per_m2": -1.34, "asymmetry": 0.61, "Vzz_axis": "at 45° to its shortest bond (to S)", "isotope": "45Sc", "quadrupole_coupling_size_MHz": 7.15, "highest_NQR_line_MHz": 1.47}, "P": {"Vzz_1e21_V_per_m2": -0.172, "asymmetry": 0.87}, "S1": {"Vzz_1e21_V_per_m2": 17.7, "asymmetry": 0.23, "isotope": "33S", "quadrupole_coupling_size_MHz": 29.7, "highest_NQR_line_MHz": 15.0}, "S2": {"Vzz_1e21_V_per_m2": 17.9, "asymmetry": 0.27, "isotope": "33S", "quadrupole_coupling_size_MHz": 30.0, "highest_NQR_line_MHz": 15.2}, "S3": {"Vzz_1e21_V_per_m2": 18.2, "asymmetry": 0.13, "isotope": "33S", "quadrupole_coupling_size_MHz": 30.5, "highest_NQR_line_MHz": 15.3}}}, "ground_state": {"method": "r²SCAN+rVV10", "program": "dft", "energy_above_hull_meV_per_atom": 11, "magnetic_order": "none"}, "notes_on_the_results": {"notes": ["Where the asymmetry is near 1, Vzz's sign and axis say little."]}, "run_times": {"this_property": ["r²SCAN+rVV10 single point with electric field gradients (20 atoms, 75 k-points): 24 s on 16 vCPUs (Intel Xeon)."]}}